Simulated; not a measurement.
{"formula": "Ba3SnP3", "space_group": "P2_1/c", "property": "point defect", "of": {"defect": "N on P's site", "site": ["P", "4e", 0.3407, 0.0314, 0.0806]}, "method": {"name": "HSE06 supercell at one k-point, with the atoms held where r²SCAN+rVV10 left them after a search in PBEsol, and corrected for its size", "program": "VASP 6.6.1, with our DFT code for the band gap and the permittivities, and pydefect 0.10.1 for the correction"}, "notes": ["Charges from +2 to −2 were calculated, in a supercell of 56 atoms whose images lie 9.5 Å apart. There, at one mean-value k-point, away from Γ, VASP relaxed 17 defect structures with PBEsol, and then, with r²SCAN+rVV10, the best at each charge that the defect held. A relaxation stops, often at its first step in the second functional, once it is predicted to gain under 4 meV more in the first or 8 meV in the second, and that gain is counted. One that runs out of steps may have up to 50 meV left. The size correction (after Kumagai and Oba) uses a static permittivity of 21 to 28 by axis. Of three sites it is on the one that is lowest at a charge of 0, by 0.08 and 0.09 eV in PBEsol. Its other charges were started only there, and on another site its levels may differ.", "VASP then ran HSE06 on three of the defect's structures and on the perfect cell, with the atoms held. Those are the states that were stable in r²SCAN or might become so, and the hybrid hasn't tested any other charge. The valence-band top is the perfect cell's highest level, moved by r²SCAN's step from its k-point to the true top, and the gap of 1.4 eV is HSE06's by our DFT code. These values leave out spin–orbit coupling, which hardly changes the ground state's gap.", "An electron that might trap itself beside it wasn't sought. Only the nearest neighbours are listed, so longer bonds may be left out."], "caution": "The crystal's structure or ground state is in some doubt; see the notes after the results.", "structure": {"cell": {"a": 8.819, "b": 12.697, "c": 8.625, "beta": 114.23}, "sites": [["Ba", "4e", 0.0001, 0.1648, 0.0088], ["Ba", "4e", 0.2321, 0.5696, 0.2016], ["Ba", "4e", 0.4396, 0.2053, 0.821], ["Sn", "4e", 0.3354, 0.5062, 0.8616], ["P", "4e", 0.1664, 0.1322, 0.433], ["P", "4e", 0.2574, 0.6972, 0.8749], ["P", "4e", 0.3407, 0.0314, 0.0806]], "relaxed_in": "r²SCAN+rVV10", "starting_structure": "a calculated one from the Materials Project"}, "values": {"host_band_gap_eV": 1.38, "stable_charges": [0, -2], "further_charges_may_be_stable": true, "transition_levels": [{"charges": "0/-2", "above_valence_band_eV": 1.01, "below_conduction_band_eV": 0.37}]}, "ground_state": {"method": "r²SCAN+rVV10", "program": "our DFT code", "energy_above_hull_meV_per_atom": 0, "magnetic_order": "none"}, "notes_on_the_results": {"notes": ["As the Fermi level rises through the gap, the defect's charge goes from 0 to −2. (0/−2) lies 1.01 eV above the valence-band top and 0.37 eV below the conduction-band bottom. It takes more than one electron at once, but there the charge −1 lies 0.06 eV higher, so near that a negative U isn't shown. No positive state was found to be stable in the gap.", "Counting from the valence-band top, the study from r²SCAN+rVV10's energies, in the same gap, has (0/−2) at 0.96 eV.", "At a charge of 0, it has 1 Sn at 2.09 Å, where P had 1 Sn at 2.49 Å, and lies 1.1 Å off the site. At a charge of −2, it has 1 Sn at 2.11 Å and 2 Ba at 2.58 Å, where P had 1 Sn at 2.49 Å, and lies 1.4 Å off the site, and one Sn atom has moved 0.8 Å towards the defect's site.", "The remaining notes are on the crystal's structure and ground state.", "At its size, the gap in r²SCAN+rVV10 is typically 20 to 40% too narrow, by our tests, and can be under half the real one."], "on_the_method": {"known_error": "This sort of defect wasn't checked systematically, but donors' levels deeper than 0.1 eV were 0.3 eV from measured ones on average, and anion vacancies' 0.5 eV."}}, "run_times": {"this_property": ["Our DFT code, r²SCAN single point (28 atoms, 12 k-points): 24 s on 4 vCPUs (AMD EPYC).", "Our DFT code, r²SCAN single point (28 atoms, 48 k-points): 22 s on 16 vCPUs (AMD EPYC).", "Our DFT code, r²SCAN single point with band energies, 3 runs (28 atoms, 12 k-points): from 11 s (bands at 10 k-points) to 31 s (bands at 49 k-points) on 16 vCPUs (AMD EPYC), summing to 57 s.", "Our DFT code, HSE06 single point with band energies (28 atoms, 10 k-points, bands at 6 k-points): 6.3 min on 32 vCPUs (AMD EPYC).", "Our DFT code, r²SCAN single point with band energies (28 atoms, 24 k-points, bands at 4 k-points): 14 s on 16 vCPUs (AMD EPYC).", "Our DFT code, r²SCAN DFPT Γ-point phonons, permittivity and Born charges with their ground state (28 atoms, 32 k-points, further k-points of its own for the field's response): 6.4 min on 16 vCPUs (AMD EPYC).", "pydefect, finite-size charge corrections, 16 runs: 2 to 3 s each on 4 vCPUs, summing to 38 s.", "Its runs, timed or not, include those on the perfect crystal, and the semilocal search for the defect's structures."]}}